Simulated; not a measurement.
{"formula": "La8As4Se3", "space_group": "C2/m", "property": "electric field gradients and quadrupole couplings", "method": {"name": "r²SCAN+rVV10", "program": "dft", "known_error": "In our tests on 74 crystals, 83 quadrupole couplings of various elements lay typically 10% from the measured ones, and within 25% four times in five, though small ones can be far off."}, "notes": ["The gradients are for atoms at rest. Vzz is the tensor's principal value of largest size. A coupling is the size of eQVzz/h, for the isotope's tabulated quadrupole moment Q (Stone, IAEA, INDC(NDS)-0833, 2021). A site's number counts its element's sites in the structure's order."], "caution": "Some of these results are doubtful; see the notes after them.", "values": {"sites": {"La1": {"Vzz_1e21_V_per_m2": -7.48, "asymmetry": 0.05, "isotope": "139La", "quadrupole_coupling_size_MHz": 37.3, "highest_NQR_line_MHz": 7.98}, "La2": {"Vzz_1e21_V_per_m2": -5.32, "asymmetry": 0.89, "isotope": "139La", "quadrupole_coupling_size_MHz": 26.5, "highest_NQR_line_MHz": 5.2}, "La3": {"Vzz_1e21_V_per_m2": -3.43, "asymmetry": 0.16, "isotope": "139La", "quadrupole_coupling_size_MHz": 17.1, "highest_NQR_line_MHz": 3.65}, "La4": {"Vzz_1e21_V_per_m2": 6.22, "asymmetry": 0.9, "isotope": "139La", "quadrupole_coupling_size_MHz": 31.0, "highest_NQR_line_MHz": 6.06}, "As1": {"Vzz_1e21_V_per_m2": -0.46, "asymmetry": 0.98, "isotope": "75As", "quadrupole_coupling_size_MHz": 3.45, "highest_NQR_line_MHz": 1.98}, "As2": {"Vzz_1e21_V_per_m2": 1.04, "asymmetry": 0.74, "Vzz_axis": "at 31° to its shortest bond (to La)", "isotope": "75As", "quadrupole_coupling_size_MHz": 7.84, "highest_NQR_line_MHz": 4.26}, "As3": {"Vzz_1e21_V_per_m2": -1.08, "asymmetry": 0.61, "Vzz_axis": "at 60° to its shortest bond (to La)", "isotope": "75As", "quadrupole_coupling_size_MHz": 8.1, "highest_NQR_line_MHz": 4.3}, "Se1": {"Vzz_1e21_V_per_m2": -1.19, "asymmetry": 0.62}, "Se2": {"Vzz_1e21_V_per_m2": 1.37, "asymmetry": 0.39}}}, "structure": {"cell": {"a": 12.193, "b": 12.224, "c": 8.637, "beta": 134.93}, "sites": [["La", "4g", 0, 0.2469, 0], ["La", "4h", 0, 0.2529, 0.5], ["La", "4i", 0.2481, 0, 0.4909], ["La", "4i", 0.2516, 0, 0.0046], ["As", "2a", 0, 0, 0], ["As", "2d", 0, 0.5, 0.5], ["As", "4e", 0.25, 0.25, 0], ["Se", "2c", 0, 0, 0.5], ["Se", "4f", 0.25, 0.25, 0.5]], "relaxed_in": "r²SCAN+rVV10", "starting_structure": "a calculated one from the Alexandria database"}, "ground_state": {"method": "r²SCAN+rVV10", "program": "dft", "energy_above_hull_meV_per_atom": 44, "magnetic_order": "none"}, "notes_on_the_results": {"notes": ["At As1, a coarser mesh of k-points changes the gradient by 8%.", "At As2, a coarser mesh of k-points changes the gradient by 7%.", "By Löwdin's projections, As1's p orbital along the axis of Vzz holds 1.29 electrons, and the two across it 1.29 each on average; As2's p orbital along the axis of Vzz holds 1.31 electrons, and the two across it 1.31 each on average; As3's p orbital along the axis of Vzz holds 1.32 electrons, and the two across it 1.32 each on average. These counts move charge from anions to cations, so they compare only between sites with like neighbours, and to about 0.03 electron. In our tests an imbalance of under 0.2 electron followed the gradient poorly.", "At La1, La2, La3, La4, Se1 and Se2, a coarser mesh of k-points may change the gradient by up to a quarter, or by 0.04 × 10²¹ V/m² where it is small.", "Where the asymmetry is near 1, Vzz's sign and axis say little."]}, "run_times": {"this_property": ["r²SCAN+rVV10 single point with electric field gradients, 2 runs (15 atoms): 17 s (192 k-points) and 30 s (432 k-points) on 16 vCPUs (AMD EPYC).", "r²SCAN+rVV10 single point (15 atoms, 192 k-points): 32 s on 16 vCPUs (AMD EPYC).", "Together these used 21 vCPU-minutes."]}}